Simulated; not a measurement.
{"formula": "LiPaNpO6", "space_group": "P-31c", "property": "electric field gradients and quadrupole couplings", "method": {"name": "r²SCAN", "program": "dft", "known_error": "In our tests on 74 crystals, none a known magnet or with a U, 83 quadrupole couplings lay typically 10% from the measured ones, but small ones can be far off, and in four salts with nearly degenerate d orbitals Fe's Mössbauer splittings were mostly 1.6 to 3 times too large."}, "notes": ["The gradients are for atoms at rest. Vzz is the tensor's principal value of largest size. A coupling is the size of eQVzz/h, for the isotope's tabulated quadrupole moment Q (Stone, IAEA, INDC(NDS)-0833, 2021).", "Spin–orbit coupling is left out, which can move the gradients at and beside Pa and Np. In our tests it moved some heavy elements' by next to nothing, and Bi's in Bi₂Se₃ by over half.", "The gradients are those of the magnetic state, whose order, uneven filling of the orbitals or slight distortion can give a site a gradient or an asymmetry that the structure's symmetry forbids. Where it makes a site's atoms differ, the largest is given. An NQR line leaves out the hyperfine field of that order, which would split it.", "The remaining notes are on the crystal's structure and ground state.", "Few compounds of Pa have been made, so a missing competing phase is likelier than usual.", "A partly filled 5f shell has several states in r²SCAN, and a calculation can end in one that is up to 0.1 eV per atom above the lowest, with another gap and another ranking of the magnetic orders.", "The ground state's moments on neptunium are the spins alone, without the orbital moments that spin–orbit coupling brings. The real moments on neptunium, and their order, may be quite different, or they may vanish.", "r²SCAN puts the filled 5f levels of neptunium too high and the empty ones too low, so the real gap may be much wider than r²SCAN's, as it was by 1.5 to 2 eV in our tests of three dioxides.", "With spin–orbit coupling a gap in r²SCAN is usually too narrow, so it needn't be nearer the real one than the gap without.", "r²SCAN can choose the wrong magnetic order, or give one to a crystal that really has none."], "caution": "The crystal's structure or ground state is in some doubt; see the notes after the results.", "structure": {"cell": {"a": 5.276, "c": 9.813}, "sites": [["Li", "2c", "1/3", "2/3", 0.25], ["Pa", "2b", 0, 0, 0], ["Np", "2d", "2/3", "1/3", 0.25], ["O", "12i", 0.013, 0.3419, 0.6317]], "relaxed_in": "r²SCAN", "starting_structure": "a calculated one from the Alexandria database"}, "values": {"sites": {"Li": {"Vzz_1e21_V_per_m2": -0.059, "asymmetry": 0.0, "Vzz_axis": "along c", "isotope": "7Li", "quadrupole_coupling_size_MHz": 0.057, "highest_NQR_line_MHz": 0.028}, "Pa": {"Vzz_1e21_V_per_m2": null}, "Np": {"Vzz_1e21_V_per_m2": null}, "O": {"Vzz_1e21_V_per_m2": 2.87, "asymmetry": 0.6, "isotope": "17O", "quadrupole_coupling_size_MHz": 1.78, "highest_NQR_line_MHz": 0.502}}}, "ground_state": {"method": "r²SCAN", "program": "dft", "energy_above_hull_meV_per_atom": 43, "magnetic_order": "antiferromagnetic", "kind_of_order_is_decided_in_this_method": false}, "notes_on_the_results": {"notes": ["In 10²¹ V/m², Vzz comes out as −14.5 (asymmetry 0.00) at Pa and +5.85 (asymmetry 0.00) at Np. That isn't given as a value, since the f shell may be partly filled, and this calculation can't be relied on for which of its orbitals are filled.", "The remaining notes are on the crystal's structure and ground state.", "The magnetic order is undecided, since the lowest states are too close to rank with confidence."]}, "run_times": {"this_property": ["r²SCAN single point with electric field gradients (18 atoms, 196 k-points, spin-polarised): 64 s on 16 vCPUs (Intel Xeon)."]}}